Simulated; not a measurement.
{"formula": "ScVO4", "space_group": "I4_1/a", "property": "point defect", "of": {"defect": "Si on V's site"}, "method": {"name": "HSE06 supercell at one k-point, with the atoms held where r²SCAN left them after a search in PBEsol, and corrected for its size", "program": "VASP 6.6.1, with our DFT code for the band gap and the permittivities, and pydefect 0.10.1 for the correction", "known_error": "Only two deep acceptors' levels were checked, which were 0.06 and 0.13 eV deeper than measured; it binds localised holes less deeply than our study in r²SCAN, by up to 2 eV in the widest gaps."}, "notes": ["Charges from +1 to −1 were calculated, in a supercell of 96 atoms whose images lie 9.7 Å apart. There, at one mean-value k-point, away from Γ, VASP relaxed eight defect structures with PBEsol, and then, with r²SCAN, the best at each charge that the defect held. A relaxation stops, often at its first step in the second functional, once it is predicted to gain under 4 meV more in the first or 8 meV in the second, and that gain is counted. One that runs out of steps may have up to 50 meV left. The size correction (after Kumagai and Oba) uses a static permittivity of 16 to 25 by axis.", "This Si has no valence electron left to give once the defect's charge is −1, so at +1 the further holes are on the host's atoms, some of which may have formed a new bond. Only the nearest neighbours are listed, so longer bonds may be left out.", "In such a compound of V, HSE06's gap may be too wide as well as too narrow, and the levels' depths err with it.", "The remaining notes are on the crystal's structure and ground state.", "In our tests on thirteen oxides of pentavalent V, the gap in r²SCAN was from 13% narrower than the measured one to 30% wider, and more often wider."], "caution": "Some of these results are doubtful; see the notes after them.", "structure": {"origin_choice": 2, "cell": {"a": 4.851, "c": 10.621}, "sites": [["Sc", "4a", 0, 0.25, 0.125], ["V", "4b", 0, 0.25, 0.625], ["O", "16f", 0.1617, 0.0111, 0.2928]], "relaxed_in": "r²SCAN", "starting_structure": "a calculated one from the Open Quantum Materials Database"}, "values": {"host_band_gap_eV": 3.98, "stable_charges": [1, -1], "transition_levels": [{"charges": "+1/-1", "above_valence_band_eV": 0.94, "below_conduction_band_eV": 3.04}]}, "ground_state": {"method": "r²SCAN", "program": "our DFT code", "energy_above_hull_meV_per_atom": 24, "magnetic_order": "none"}, "notes_on_the_results": {"notes": ["VASP then ran HSE06 on three of the defect's structures and on the perfect cell, with the atoms held. Those are the states that were stable in r²SCAN or might become so, and the hybrid hasn't tested any other charge. The valence-band top is the perfect cell's highest level, moved by r²SCAN's step from its k-point to the true top, and the gap of 4.0 eV is HSE06's by our DFT code.", "As the Fermi level rises through the gap, the defect's charge goes from +1 to −1. (+1/−1) lies 0.94 eV above the valence-band top and 3.04 eV below the conduction-band bottom. It takes more than one electron at once (negative U), and there the charge 0 lies 0.23 eV higher.", "Counting from the valence-band top, the study from r²SCAN's energies, in the same gap, has (+1/0) unsettled at 0.65 eV; (0/−1) at 0.87 eV. That study's energy at a charge of 0 isn't plain r²SCAN's, whose self-interaction tends to spread a carrier. The trapped hole's energy is taken from its orbital, as calculated in the same structure without that carrier.", "At a charge of −1, it has 4 O at 1.66 Å, where V had 4 O at 1.73 Å. At a charge of +1, it has 5 O at 1.61 to 1.79 Å, where V had 4 O at 1.73 Å, and lies 0.6 Å off the site, and one O atom has moved 0.9 Å towards the defect's site.", "At a charge of 0, HSE06 leaves a force of 0.8 eV/Å, net of any in the perfect cell, on an atom of a localised state that misses being stable by 0.23 eV, so that state might gain up to some tenths of an eV by relaxing. With self-interaction taken out, the study in r²SCAN traps a hole 0.87 eV from the valence-band top, at a charge of 0. Methods can differ by half an eV or more on such a carrier, even on one structure.", "The remaining notes are on the crystal's structure and ground state.", "The crystal lies 24 meV per atom above another structure of this formula, a measured one (COD 4501809) in space group I4_1/amd."]}, "run_times": {"this_property": ["Our DFT code, r²SCAN single point (12 atoms, 75 k-points): 4 s on 4 vCPUs (AMD EPYC).", "Our DFT code, HSE06 single point with band energies (12 atoms, 75 k-points, bands at 1 k-point): 24 s on 16 vCPUs (AMD EPYC).", "Our DFT code, r²SCAN single point with band energies (12 atoms, 147 k-points, bands at 4 k-points): 6 s on 4 vCPUs (AMD EPYC).", "Our DFT code, r²SCAN DFPT Γ-point phonons, permittivity and Born charges with their ground state (12 atoms, 128 k-points, further k-points of its own for the field's response): 15 s on 16 vCPUs (AMD EPYC).", "pydefect, finite-size charge corrections, 14 runs: 2 to 6 s each on 4 vCPUs, summing to 42 s.", "Its runs, timed or not, include those on the perfect crystal, and the semilocal search for the defect's structures."]}}